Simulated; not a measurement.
{"material": "amorphous SiO₂/largely crystalline HfO₂ with an oxide layer of 50% Al and 50% Na", "family": "dipole layers between amorphous silica and largely crystalline hafnia", "design": {"dopant": "Na", "codopant": "Al", "share": 50}, "added_cations_1e14_per_cm2": {"Al": 3.63, "Na": 3.63}, "method": "Learned potentials made this structure. NEP89 quenched the two films, and PET-MAD relaxed them, and then, with every mass set to 25 u, melted the middle of the stack at 5000 K, held it at 3200 K for 4.5 ps, cooled it to 1400 K in 9 ps and then to 100 K, and relaxed it. r²SCAN at 500 eV (PAW, Γ point, dipole correction) then relaxed it for up to 12 steps, towards 0.12 eV/Å. Atoms tagged 0 stayed where the potentials put them, and those tagged 2 moved as one body. The undoped stacks' and crystalline oxides' values were calculated beforehand in the DFT code, with the same PAW files. A threshold shift is the vacuum step of a blank, which is the same stack with a layer of HfO₂, less this stack's.", "check_against_measurements": "This method missed its check: for six elements, differences between mean shifts were 0.32 V off, where 0.25 was allowed and predicting no change gives 0.44. That supports a large change's direction, and not its size. The other quantities are unchecked. Measured with Al alone, in other stacks: +40 mV for each 10¹⁴/cm² (Suarez-Segovia et al., IEEE Electron Device Letters), and +0.12 V for 0.56 nm of its oxide (Zheng et al., IEEE Transactions on Electron Devices, 2022). No measured shift was compared for Na.", "limits": "There is no silicon channel, gate metal or fixed charge, and the layer was put at the interface by hand. The potentials have no explicit long-range electrostatics. PET-MAD's energies favour large dipoles more than r²SCAN's do, so it probably exaggerates differences between layers. The slab's free faces can set its gap. The melt's height is fixed by an assumed volume for each oxide, which the added thickness mostly repeats.", "note": "This is one small glass. Its step scatters from glass to glass by 0.6 to 1.2 V, depending on the layer, so only the mean of many is a prediction. A state's shares are as the DFT code divides it among the atoms, and another division would give other shares.", "zero_of_the_shifts": "The blank only adds HfO₂ to HfO₂, which should shift nothing, yet its vacuum step lies 0.26 ± 0.05 V from that of the stack with no layer, for an unknown cause. So the zero of these shifts is unsure by about that much, and those from the blank were mostly more negative than the measured ones.", "threshold_shift_of_all_cells_V": {"mean": -0.811, "standard_error": 0.077, "cells": 125, "mean_from_the_stack_with_no_layer": -0.545}, "r2SCAN": {"vacuum_step_hafnia_less_silica_eV": -1.622, "slab_gap_eV": 3.763, "highest_filled_state_shares": {"O": 0.94, "Si": 0.05, "Hf": 0.0, "Al": 0.0, "Na": 0.02}, "lowest_empty_state_shares": {"O": 0.39, "Si": 0.0, "Hf": 0.61, "Al": 0.0, "Na": 0.0}, "threshold_shift_V": -0.273, "largest_force_left_eV_per_angstrom": 0.081, "dopants": {"Al": {"effective_coordination_number": 4.15, "oxygen_bond_angstrom": 1.806, "share_of_its_oxygens_on_Si": 0.47, "share_of_its_oxygens_on_Hf": 0.6}, "Na": {"effective_coordination_number": 5.18, "oxygen_bond_angstrom": 2.483, "share_of_its_oxygens_on_Si": 0.73, "share_of_its_oxygens_on_Hf": 0.45}}, "Si_O_Si_bridges": 40, "oxygens_on_one_Si": 16, "O_O_bonds": 0}, "structure_from_the_learned_potentials": {"cell_angstrom": [10.5, 10.5, 28.0], "elements": "O O O O Si Si O Si Si Si Si O O Si O O O O Si O O O Si O O O Si Si O Si Si Si Si O O O O Si O O O Si O Si O O O O Si O O O O O O Si Si O Si O O O O O Si O O O O Si O O Hf O O O O O O O O O O O O O O Hf O Hf O Hf O O Hf O O O O O Hf Hf O Hf O O O O O Hf O Hf Hf Hf O Hf O Hf O Hf O O O O O O Hf Hf Hf O Hf O O O Hf Hf Hf O O O O Hf Hf O Al O O Al Na O Al O Al Na Na Na O O O O", "tags": "1110011010111111010010010010010001010111011110111000001101001110101001011121111211222112221122121211212122222221122212121212111222121121211211121111111111111111", "positions_angstrom": [[1.29, 2.95, 10.174], [1.682, 4.61, 13.926], [1.406, 2.411, 15.42], [1.158, 9.436, 7.163], [10.282, 9.322, 7.969], [7.842, 9.825, 12.866], [4.771, 10.217, 10.574], [3.871, 9.848, 6.477], [0.906, 3.17, 14.091], [7.702, 5.45, 6.428], [3.73, 0.262, 9.437], [6.129, 6.211, 13.184], [1.746, 5.37, 11.076], [8.061, 0.494, 15.424], [4.078, 6.598, 10.683], [2.905, 6.891, 12.989], [6.388, 6.367, 6.229], [0.123, 0.698, 11.352], [8.786, 3.986, 8.821], [4.925, 8.612, 6.307], [10.247, 4.729, 9.16], [4.45, 1.598, 8.798], [5.206, 7.167, 6.99], [8.412, 9.999, 11.357], [5.641, 7.363, 8.555], [8.546, 9.056, 5.389], [3.161, 5.823, 11.814], [4.771, 2.083, 7.285], [7.656, 3.997, 5.694], [1.225, 4.53, 9.765], [1.164, 9.407, 5.551], [3.706, 4.853, 7.885], [9.131, 0.048, 5.792], [4.913, 4.842, 8.991], [3.899, 6.18, 6.95], [8.161, 3.43, 10.148], [9.299, 10.493, 7.422], [7.008, 5.424, 12.11], [3.756, 9.931, 13.06], [6.514, 3.829, 12.346], [9.624, 7.906, 7.508], [9.999, 9.733, 11.041], [2.4, 6.642, 15.457], [5.021, 3.308, 12.91], [3.971, 4.433, 12.298], [0.422, 7.996, 5.143], [2.488, 0.748, 10.398], [6.639, 5.942, 10.611], [5.344, 6.259, 9.736], [3.931, 3.467, 7.053], [6.352, 2.299, 7.153], [4.395, 0.877, 6.242], [0.125, 0.099, 5.085], [2.744, 9.601, 5.292], [4.803, 1.846, 12.154], [1.382, 1.698, 11.19], [9.46, 7.758, 5.873], [10.36, 8.45, 11.918], [7.792, 2.586, 6.499], [8.871, 6.288, 5.653], [8.01, 8.233, 13.343], [8.595, 5.719, 12.311], [6.309, 10.281, 12.788], [8.246, 1.367, 5.51], [4.851, 0.178, 12.171], [8.867, 2.793, 7.711], [1.349, 2.349, 12.715], [2.251, 5.004, 8.584], [7.91, 5.144, 8.034], [1.164, 5.928, 14.705], [3.472, 9.816, 8.065], [10.428, 9.399, 9.535], [2.097, 2.253, 17.28], [5.167, 7.882, 14.853], [1.504, 9.476, 22.912], [6.081, 7.695, 17.316], [3.318, 7.734, 17.444], [2.854, 4.282, 17.32], [5.662, 4.493, 16.857], [6.747, 5.977, 22.914], [3.929, 1.443, 16.915], [3.253, 9.646, 19.051], [1.819, 7.725, 21.095], [9.562, 9.48, 22.862], [9.558, 5.984, 22.869], [9.036, 0.429, 16.782], [5.622, 2.667, 18.613], [5.599, 0.728, 22.483], [4.349, 4.235, 20.902], [8.191, 5.981, 21.393], [8.558, 7.644, 17.339], [4.681, 7.728, 18.844], [4.349, 0.728, 20.897], [7.075, 4.23, 21.099], [7.103, 5.931, 17.47], [7.074, 0.729, 21.099], [5.673, 5.887, 19.004], [4.305, 5.988, 22.86], [8.35, 5.915, 19.245], [9.817, 3.64, 14.279], [5.603, 4.229, 22.486], [4.743, 0.774, 18.8], [7.073, 7.729, 21.101], [4.418, 4.26, 18.745], [1.822, 0.728, 21.095], [9.601, 0.729, 20.908], [9.561, 2.479, 22.864], [6.748, 9.479, 22.915], [1.82, 4.231, 21.089], [2.937, 9.477, 21.379], [4.306, 9.48, 22.852], [9.827, 0.886, 18.631], [3.393, 8.41, 14.354], [0.356, 0.727, 22.49], [9.6, 4.231, 20.91], [5.599, 7.728, 22.487], [0.371, 2.734, 18.294], [0.357, 4.228, 22.49], [6.269, 0.642, 17.407], [0.354, 7.726, 22.493], [1.196, 0.387, 17.87], [1.503, 5.974, 22.913], [0.859, 8.128, 17.784], [1.504, 2.481, 22.906], [8.785, 9.546, 19.141], [3.146, 2.422, 19.242], [5.695, 2.469, 16.379], [2.94, 5.979, 21.381], [8.189, 9.479, 21.391], [4.306, 2.48, 22.851], [9.568, 4.146, 18.8], [6.748, 2.479, 22.91], [5.827, 9.439, 19.163], [3.127, 6.006, 19.276], [8.191, 2.479, 21.389], [9.784, 7.528, 18.831], [2.938, 2.48, 21.377], [8.557, 4.386, 17.075], [8.556, 2.397, 19.266], [9.602, 7.726, 20.909], [0.384, 5.761, 18.778], [1.978, 6.185, 17.532], [7.229, 9.344, 17.623], [4.348, 7.727, 20.899], [9.179, 4.878, 15.471], [7.306, 1.908, 15.351], [8.73, 0.255, 13.91], [6.769, 7.304, 14.399], [4.386, 5.382, 14.957], [4.934, 3.144, 14.508], [9.451, 7.197, 12.72], [0.324, 5.444, 16.062], [2.219, 9.315, 17.515], [8.791, 2.936, 12.229], [6.074, 2.843, 10.076], [10.427, 8.89, 15.592], [2.33, 9.412, 15.722], [7.768, 6.078, 15.339], [7.297, 9.561, 15.583], [0.049, 6.86, 14.025]]}, "structure_after_r2SCAN": {"cell_angstrom": [10.5, 10.5, 28.0], "elements": "O O O O Si Si O Si Si Si Si O O Si O O O O Si O O O Si O O O Si Si O Si Si Si Si O O O O Si O O O Si O Si O O O O Si O O O O O O Si Si O Si O O O O O Si O O O O Si O O Hf O O O O O O O O O O O O O O Hf O Hf O Hf O O Hf O O O O O Hf Hf O Hf O O O O O Hf O Hf Hf Hf O Hf O Hf O Hf O O O O O O Hf Hf Hf O Hf O O O Hf Hf Hf O O O O Hf Hf O Al O O Al Na O Al O Al Na Na Na O O O O", "tags": "1110011010111111010010010010010001010111011110111000001101001110101001011121111211222112221122121211212122222221122212121212111222121121211211121111111111111111", "positions_angstrom": [[1.296, 2.927, 10.071], [1.733, 4.599, 13.801], [1.463, 2.394, 15.258], [1.158, 9.436, 7.163], [10.282, 9.322, 7.969], [7.826, 9.807, 12.72], [4.784, 10.181, 10.506], [3.871, 9.848, 6.477], [0.951, 3.162, 13.945], [7.702, 5.45, 6.428], [3.728, 0.252, 9.41], [6.116, 6.103, 13.088], [1.712, 5.353, 11.041], [8.162, 0.545, 15.21], [4.061, 6.59, 10.612], [2.898, 6.886, 12.886], [6.388, 6.367, 6.229], [0.064, 0.741, 11.264], [8.786, 3.986, 8.821], [4.925, 8.612, 6.307], [10.236, 4.736, 9.133], [4.45, 1.598, 8.798], [5.206, 7.167, 6.99], [8.374, 9.957, 11.198], [5.641, 7.363, 8.555], [8.546, 9.056, 5.389], [3.146, 5.803, 11.726], [4.771, 2.083, 7.285], [7.656, 3.997, 5.694], [1.21, 4.517, 9.728], [1.164, 9.407, 5.551], [3.706, 4.853, 7.885], [9.131, 0.048, 5.792], [4.929, 4.826, 8.969], [3.899, 6.18, 6.95], [8.173, 3.427, 10.151], [9.299, 10.493, 7.422], [7.034, 5.355, 12.011], [3.75, 9.945, 12.96], [6.516, 3.769, 12.214], [9.624, 7.906, 7.508], [9.984, 9.753, 10.984], [2.406, 6.667, 15.303], [5.015, 3.291, 12.772], [3.965, 4.416, 12.18], [0.422, 7.996, 5.143], [2.47, 0.708, 10.35], [6.662, 5.946, 10.548], [5.349, 6.247, 9.707], [3.931, 3.467, 7.053], [6.352, 2.299, 7.153], [4.395, 0.877, 6.242], [0.125, 0.099, 5.085], [2.744, 9.601, 5.292], [4.772, 1.84, 12.021], [1.37, 1.684, 11.092], [9.46, 7.758, 5.873], [10.342, 8.499, 11.908], [7.792, 2.586, 6.499], [8.871, 6.288, 5.653], [7.964, 8.212, 13.185], [8.606, 5.696, 12.232], [6.314, 10.32, 12.691], [8.246, 1.367, 5.51], [4.85, 0.183, 12.078], [8.867, 2.793, 7.711], [1.41, 2.327, 12.603], [2.251, 5.004, 8.584], [7.91, 5.144, 8.034], [1.19, 5.923, 14.551], [3.472, 9.816, 8.065], [10.492, 9.374, 9.522], [2.211, 2.263, 17.085], [5.203, 7.9, 14.672], [1.638, 9.503, 22.68], [6.191, 7.718, 17.088], [3.419, 7.755, 17.219], [2.944, 4.3, 17.103], [5.734, 4.522, 16.659], [6.881, 6.005, 22.682], [4.054, 1.452, 16.709], [3.375, 9.663, 18.834], [1.953, 7.753, 20.863], [9.696, 9.508, 22.63], [9.692, 6.012, 22.637], [9.167, 0.46, 16.538], [5.735, 2.696, 18.41], [5.733, 0.755, 22.251], [4.483, 4.262, 20.67], [8.325, 6.009, 21.16], [8.674, 7.677, 17.089], [4.791, 7.759, 18.605], [4.483, 0.756, 20.664], [7.209, 4.257, 20.867], [7.189, 5.946, 17.267], [7.208, 0.757, 20.866], [5.78, 5.916, 18.794], [4.439, 6.015, 22.628], [8.453, 5.944, 19.013], [9.863, 3.615, 14.112], [5.737, 4.257, 22.254], [4.88, 0.798, 18.58], [7.207, 7.757, 20.869], [4.523, 4.291, 18.514], [1.956, 0.755, 20.862], [9.735, 0.757, 20.676], [9.695, 2.507, 22.631], [6.882, 9.507, 22.682], [1.954, 4.259, 20.857], [3.071, 9.505, 21.146], [4.44, 9.508, 22.619], [9.936, 0.921, 18.405], [3.418, 8.414, 14.222], [0.49, 0.755, 22.257], [9.734, 4.259, 20.677], [5.733, 7.756, 22.255], [0.47, 2.764, 18.051], [0.491, 4.256, 22.258], [6.42, 0.695, 17.213], [0.488, 7.754, 22.261], [1.309, 0.408, 17.709], [1.637, 6.002, 22.681], [0.968, 8.147, 17.612], [1.638, 2.509, 22.674], [8.896, 9.571, 18.91], [3.262, 2.454, 19.018], [5.812, 2.49, 16.185], [3.074, 6.007, 21.149], [8.323, 9.507, 21.158], [4.44, 2.508, 22.618], [9.673, 4.17, 18.564], [6.882, 2.506, 22.678], [5.946, 9.465, 18.929], [3.246, 6.034, 19.051], [8.325, 2.506, 21.157], [9.874, 7.556, 18.599], [3.072, 2.508, 21.144], [8.6, 4.373, 16.871], [8.675, 2.427, 19.046], [9.736, 7.754, 20.676], [0.479, 5.784, 18.578], [2.061, 6.198, 17.35], [7.342, 9.366, 17.393], [4.482, 7.755, 20.666], [9.219, 4.868, 15.272], [7.422, 1.968, 15.122], [8.782, 0.263, 13.684], [6.764, 7.248, 14.226], [4.369, 5.356, 14.781], [4.956, 3.132, 14.368], [9.431, 7.194, 12.619], [0.357, 5.415, 15.901], [2.308, 9.335, 17.331], [8.72, 2.709, 12.2], [6.095, 2.823, 9.975], [10.531, 8.947, 15.376], [2.362, 9.454, 15.551], [7.822, 6.075, 15.153], [7.356, 9.642, 15.377], [0.054, 6.832, 13.887]]}, "run_times": ["melt and quench of 2 cells with the learned potential PET-MAD, 64 runs (160 atoms): 2,497 to 6,176 s each on 4 vCPUs (AMD EPYC, Intel Xeon).", "r²SCAN relaxation, 125 runs (160 atoms): 102 to 936 s each on 16 vCPUs (AMD EPYC, Intel Xeon).", "HSE06 single point, 4 runs (160 atoms): 386 to 855 s each on 16 vCPUs (AMD EPYC, Intel Xeon)."]}